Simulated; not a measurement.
{"formula": "BaSeF6", "space_group": "R-3m", "property": "large polarons", "method": {"name": "r²SCAN, by Fröhlich's model and Feynman's solution of it, from the band masses, the Born charges and the vibrations at Γ", "program": "dft", "known_error": "In our tests on six simple semiconductors and halides, the electrons' coupling lay within 20% of the value that follows from measurements in five (listed by Devreese, arXiv:cond-mat/0004497) and was half of it in CuCl (whose measured phonon we took from memory), and holes, edges of d or f bands and compounds of Pb, Bi or Po weren't tested."}, "notes": ["Spin–orbit coupling is left out. Where an edge is made of the levels of Se, other than s levels, it can change that carrier's mass severalfold, and the other values change with the mass.", "Masses are in electron masses, at the polar phonons' energy from each band edge, and α is the Fröhlich coupling. The model leaves out short-range forces, which can trap a carrier whatever its α.", "Here k is in the reciprocal vectors of the cell that is given.", "The remaining notes are on the crystal's structure and ground state.", "The gap of a halide in r²SCAN is typically 25 to 35% too narrow, by our tests."], "caution": "Some of these results are doubtful; see the notes after them.", "values": {"electron_frohlich_coupling": null, "electron_polaron_binding_meV": null, "electron_polaron_mass_m_e": null, "hole_frohlich_coupling": null, "hole_polaron_binding_meV": null, "hole_polaron_mass_m_e": null, "mean_longitudinal_polar_phonon_meV": null}, "structure": {"cell": {"a": 7.506, "c": 7.316}, "sites": [["Ba", "3a", 0, 0, 0], ["Se", "3b", 0, 0, 0.5], ["F", "18h", 0.1176, 0.8824, 0.6639]], "relaxed_in": "r²SCAN", "starting_structure": "a calculated one from the Alexandria database"}, "ground_state": {"method": "r²SCAN", "program": "dft", "energy_above_hull_meV_per_atom": 44, "magnetic_order": "none"}, "notes_on_the_results": {"notes": ["A vibration at Γ is imaginary, at 124i cm⁻¹, so the crystal would distort. That vibration's kinetic energy is 93% F.", "ε∞ is 2.72. What follows is for the undistorted crystal, and leaves out any vibration that stays imaginary with the long wave's own field. By the others, 1/ε∞ − 1/ε₀, as a mean over directions, is 0.364. The longitudinal polar modes that screen most lie between 17 and 66 meV. One mean stands for them only roughly. Of all this, only ε∞ counts as a value.", "Electrons, at the zone-boundary point k = (0.5, 0, 0.5): the conductivity mass is 1.4, and α uses ⟨√m⟩² = 1.6. Summed over the polar modes, α is 9.38, and with a mean phonon of 38 meV the length √(ħ/2mω) is 8.0 Å. The polaron is bound by 459 meV, and its mass is 220. With the band's anisotropy, the coupling is taken to add to the polaron's mass as α = 10.68 would in a round band. By direction and band, the masses run from about 0.94 to 4.9 or more, so one mass stands for them only roughly. The polaron's binding and mass are unsure, since so strongly coupled a carrier may well trap itself and hop, which a large polaron's model doesn't describe. None of these numbers for the electrons counts as a value, since the crystal would distort.", "Holes, at a point near k = (0, 0, 0.8): the conductivity mass is 2.1, and α uses ⟨√m⟩² = 2.3. Summed over the polar modes, α is 11.37, and with a mean phonon of 37 meV the length √(ħ/2mω) is 6.6 Å. The polaron is bound by 618 meV, and its mass is 760. With the band's anisotropy, the coupling is taken to add to the polaron's mass as α = 12.66 would in a round band. By direction and band, the masses run from about 1.1 to 3.6 or more, so one mass stands for them only roughly. The polaron's binding and mass are unsure, since so strongly coupled a carrier may well trap itself and hop, which a large polaron's model doesn't describe. None of these numbers for the holes counts as a value, since the crystal would distort."]}, "run_times": {"this_property": ["r²SCAN DFPT Γ-point phonons, permittivity and Born charges with their ground state (8 atoms, 100 k-points, further k-points of its own for the field's response): 17 s on 16 vCPUs (Intel Xeon).", "r²SCAN single point with band energies, 3 runs (8 atoms, 100 k-points): from 6 s (bands at 1 k-point) to 17 s (bands at 98 k-points) on 4 vCPUs (Intel Xeon), summing to 36 s.", "Together these used 6.9 vCPU-minutes."]}}